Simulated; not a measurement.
{"formula": "Cd3BeS4", "space_group": "I-42m", "property": "point defect", "of": {"defect": "In on Cd's site", "site": ["Cd", "4d", 0, 0.5, 0.25]}, "method": {"name": "DD-RSH-CAM supercell at one k-point, with the atoms held where r²SCAN left them after a search in PBEsol, and corrected for its size", "program": "VASP 6.6.1, with our DFT code for the band gap and the permittivities, and pydefect 0.10.1 for the correction", "known_error": "Seventeen donors' levels were 0.19 eV from measured ones on average, but the six deeper than 0.1 eV were 0.4 off and the worst 1.7."}, "notes": ["Charges from +1 to −1 were calculated, in a supercell of 48 atoms whose images lie 10.5 Å apart. There, at one mean-value k-point, away from Γ, VASP relaxed twelve defect structures with PBEsol, and then, with r²SCAN, the best at each charge that the defect held. A relaxation stops, often at its first step in the second functional, once it is predicted to gain under 4 meV more in the first or 8 meV in the second, and that gain is counted. One that runs out of steps may have up to 50 meV left. The size correction (after Kumagai and Oba) uses a static permittivity of 8.9 to 9.2 by axis. Of two sites it is on the one that is lowest at a charge of +1, by 0.11 eV in PBEsol. Its other charges were started only there, and on another site its levels may differ.", "VASP then ran DD-RSH-CAM on four of the defect's structures and on the perfect cell, with the atoms held. Those are the states that were stable in r²SCAN or might become so, and the hybrid hasn't tested any other charge. The valence-band top is the perfect cell's highest level, moved by r²SCAN's step from its k-point to the true top, and the gap of 3.2 eV is DD-RSH-CAM's by our DFT code. DD-RSH-CAM's share of exact exchange falls from 100% at short range to 18% at long range, which is the inverse of the crystal's electronic permittivity, and is half way between at 0.4 Å.", "Only the nearest neighbours are listed, so longer bonds may be left out.", "A shallow level's depth isn't the hybrid's own, since the model takes its mass and permittivity from the study in r²SCAN.", "The remaining notes are on the crystal's structure and ground state.", "The gap in r²SCAN is typically 20 to 30% too narrow, by our tests."], "values": {"host_band_gap_eV": 3.25, "stable_charges": [1, 0], "further_charges_may_be_stable": true, "transition_levels": [{"charges": "+1/0", "above_valence_band_eV": 3.21, "below_conduction_band_eV": 0.04, "kind": "shallow donor"}]}, "structure": {"cell": {"a": 5.634, "c": 11.119}, "sites": [["Cd", "2a", 0, 0, 0], ["Cd", "4d", 0, 0.5, 0.25], ["Be", "2b", 0, 0, 0.5], ["S", "8i", 0.2186, 0.2186, 0.3887]], "relaxed_in": "r²SCAN", "starting_structure": "a calculated one from the Alexandria database"}, "ground_state": {"method": "r²SCAN", "program": "our DFT code", "energy_above_hull_meV_per_atom": 32, "magnetic_order": "none"}, "notes_on_the_results": {"notes": ["As the Fermi level rises through the gap, the defect's charge goes from +1 to 0. (+1/0) is shallow: no deeper state of its electron was found, and a hydrogen-like model with a calculated band mass of 0.21 free-electron masses binds it by roughly 0.035 eV. No negative state was found to be stable in the gap (but no starting structure put a second electron into the first one's distortion).", "Counting from the valence-band top, the study from r²SCAN's energies, in HSE06's gap of 2.7 eV, has (+1/0) at 2.60 eV. That puts (+1/0) 0.10 eV below HSE06's conduction-band bottom. That study's energy at a charge of 0 isn't plain r²SCAN's, whose self-interaction tends to spread a carrier. The trapped electron's energy is taken from its orbital, as calculated in the same structure without that carrier. Not all of that study's levels are settled.", "At a charge of +1, it has 4 S at 2.49 Å, where Cd had 4 S at 2.53 Å."]}, "run_times": {"this_property": ["Our DFT code, r²SCAN DFPT permittivity and Born charges with their ground state (8 atoms, 5×5×5 k-mesh, further k-points of its own for the field's response): 15 s on 16 vCPUs (AMD EPYC).", "Our DFT code, RPA@r²SCAN dielectric matrix at one q-point with its ground state (8 atoms, 4 k-points, 736 empty bands, 150 eV screening cutoff): 9 s on 16 vCPUs (AMD EPYC).", "Our DFT code, DD-RSH-CAM single point (8 atoms, 75 k-points): 22 s on 16 vCPUs (AMD EPYC).", "Our DFT code, DD-RSH-CAM's screened stand-in single point with band energies (8 atoms, 75 k-points, bands at 2 k-points): 50 s on 16 vCPUs (Intel Xeon).", "Our DFT code, r²SCAN single point (8 atoms, 75 k-points): 5 s on 4 vCPUs (AMD EPYC 9R45).", "Our DFT code, HSE06 single point with band energies (8 atoms, 75 k-points, bands at 2 k-points): 43 s on 16 vCPUs (Intel Xeon).", "Our DFT code, r²SCAN single point with band energies (8 atoms, 5×5×5 k-mesh, bands at 4 k-points): 8 s on 4 vCPUs (Intel Xeon Platinum 8175M).", "Our DFT code, r²SCAN DFPT Γ-point phonons, permittivity and Born charges with their ground state (8 atoms, 5×5×5 k-mesh, further k-points of its own for the field's response): 28 s on 16 vCPUs (AMD EPYC).", "pydefect, finite-size charge corrections, 19 runs: 2 to 3 s each on 4 vCPUs, summing to 51 s.", "Its runs, timed or not, include those on the perfect crystal, and the semilocal search for the defect's structures."]}}